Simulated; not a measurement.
{"formula": "Rb4SrNp3O12", "space_group": "Im-3m", "property": "electric field gradients and quadrupole couplings", "method": {"name": "r²SCAN+U (U = 1 eV on Np)", "program": "dft", "known_error": "In our tests on 74 crystals, none a known magnet or with a U, 83 quadrupole couplings lay typically 10% from the measured ones, but small ones can be far off, and in four salts with nearly degenerate d orbitals Fe's Mössbauer splittings were mostly 1.6 to 3 times too large."}, "notes": ["The gradients are for atoms at rest. Vzz is the tensor's principal value of largest size. A coupling is the size of eQVzz/h, for the isotope's tabulated quadrupole moment Q (Stone, IAEA, INDC(NDS)-0833, 2021). A site's number counts its element's sites in the structure's order.", "Spin–orbit coupling is left out, which can move the gradients at and beside Np. In our tests it moved some heavy elements' by next to nothing, and Bi's in Bi₂Se₃ by over half.", "The gradients are those of the magnetic state, whose order, uneven filling of the orbitals or slight distortion can give a site a gradient or an asymmetry that the structure's symmetry forbids. Where it makes a site's atoms differ, the largest is given. An NQR line leaves out the hyperfine field of that order, which would split it.", "The remaining notes are on the crystal's structure and ground state.", "The ground state's moments on neptunium are the spins alone, without the orbital moments that spin–orbit coupling brings. The real moments on neptunium, and their order, may be quite different, or they may vanish.", "With spin–orbit coupling a gap in r²SCAN+U is usually too narrow, so it needn't be nearer the real one than the gap without.", "r²SCAN+U can choose the wrong magnetic order, or give one to a crystal that really has none."], "caution": "The crystal's structure or ground state is in some doubt; see the notes after the results.", "structure": {"cell": {"a": 8.713}, "sites": [["Rb", "8c", 0.25, 0.25, 0.25], ["Sr", "2a", 0, 0, 0], ["Np", "6b", 0, 0.5, 0.5], ["O", "12d", 0.25, 0, 0.5], ["O", "12e", 0.2812, 0, 0]], "relaxed_in": "r²SCAN+U (U = 1 eV on Np)", "starting_structure": "a calculated one from the Alexandria database"}, "values": {"sites": {"Rb": {"Vzz_1e21_V_per_m2": 3.92, "asymmetry": 0.0, "Vzz_axis": "along ⟨111⟩", "isotope": "87Rb", "quadrupole_coupling_size_MHz": 12.6, "highest_NQR_line_MHz": 6.32}, "Sr": {"Vzz_1e21_V_per_m2": 0.0}, "Np": {"Vzz_1e21_V_per_m2": null}, "O1": {"Vzz_1e21_V_per_m2": 4.1, "asymmetry": 0.0, "isotope": "17O", "quadrupole_coupling_size_MHz": 2.54, "highest_NQR_line_MHz": 0.761}, "O2": {"Vzz_1e21_V_per_m2": 3.53, "asymmetry": 0.0, "isotope": "17O", "quadrupole_coupling_size_MHz": 2.18, "highest_NQR_line_MHz": 0.655}}}, "ground_state": {"method": "r²SCAN+U", "program": "dft", "energy_above_hull_meV_per_atom": 0, "magnetic_order": "antiferromagnetic"}, "notes_on_the_results": {"notes": ["In 10²¹ V/m², Vzz comes out as +41.1 (asymmetry 0.00) at Np. That isn't given as a value, since the f shell may be partly filled, and this calculation can't be relied on for which of its orbitals are filled.", "Among the atoms of Rb, Vzz lies along 4 different directions.", "The remaining notes are on the crystal's structure and ground state.", "The electrons with a U may settle in several states, and this is the lowest that a search found in this cell.", "The ground state's band edges weren't searched for again with spin–orbit coupling, so its gap with that may be too wide."]}, "run_times": {"this_property": ["r²SCAN+U single point with electric field gradients (40 atoms, 54 k-points, spin-polarised): 37 s on 16 vCPUs (Intel Xeon)."]}}